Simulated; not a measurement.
{"formula": "LiTaO3", "space_group": "Pnma", "property": "surface energy and band edges", "of": {"face": "(0 1 1)", "termination": "O, with half a plane of Li at 0.24 Å and TaO at 1.50 Å beneath it as cut"}, "method": {"name": "r²SCAN on a slab, with HSE06 for the band edges that are marked so", "program": "dft", "known_error": "In our tests on ten faces, ionisation energies were on average 0.4 eV off in HSE06 and 0.8 in r²SCAN, and up to 1.1 and 1.7 too low (MgO), and seven faces' affinities 0.3 and 0.4 eV off on average, and up to 0.9 and 1.2; the surface energy is untested."}, "notes": ["The cut isn't flat, but goes round some atoms.", "The cut breaks 20.3 Li–O (1.93 to 2.37 Å) and 8.1 Ta–O (2.07 Å) bonds per nm², for the two new faces together.", "The slab is bare and stoichiometric. A learned potential (PET-OMat) chose its cut and starting positions, from which r²SCAN relaxed it, with its middle held. A reconstruction may have been missed.", "The values leave out spin–orbit coupling.", "The remaining notes are on the crystal's structure and ground state.", "In a wide-gap oxide of Ti, V, Nb, Ta, Mo or W, the gap in r²SCAN is typically 0 to 15% below the measured edge of absorption, by our tests."], "caution": "Some of these results are doubtful; see the notes after them.", "structure": {"cell": {"a": 5.076, "b": 8.499, "c": 4.702}, "sites": [["Li", "4a", 0, 0, 0], ["Ta", "4c", 0.0564, 0.25, 0.4431], ["O", "4c", 0.3917, 0.25, 0.6924], ["O", "8d", 0.2022, 0.6023, 0.7068]], "relaxed_in": "r²SCAN", "starting_structure": "a calculated one from the Materials Project", "slab": {"atoms": 100, "thickness_A": 20.6, "surface_cell": {"a": 5.08, "b": 9.71, "gamma": 90.0}}}, "values": {"surface_energy_J_per_m2": 0.75, "ionisation_energy_eV": 7.91, "electron_affinity_eV": 4.73, "ionisation_energy_hse06_eV": 8.76, "electron_affinity_hse06_eV": 4.49, "gap_at_face_eV": 3.18, "tensile_surface_stress_averaged_over_directions_N_per_m": -2.9, "outer_atoms_move_out_from_slab_middle_A": {"O": -0.14}}, "ground_state": {"method": "r²SCAN", "program": "dft", "energy_above_hull_meV_per_atom": 111, "magnetic_order": "none"}, "notes_on_the_results": {"notes": ["Relaxing moves O atoms by up to 1.3 Å, so the values are of a face that has rearranged, and may no longer end as it was cut.", "Another cut of this face gives 0.75 J/m².", "The remaining notes are on the crystal's structure and ground state.", "The crystal lies 111 meV per atom above another structure of this formula, a measured one (COD 2101846) in space group R3c."]}, "run_times": {"this_property": ["The learned potential PET-OMat, first guess at the structure, which DFT may not use (20 atoms): 12 s on 4 vCPUs (Intel Xeon).", "The learned potential PET-OMat, screening and relaxations of candidate slabs, 3 runs (at most 128 atoms): from 2.6 min (1 face) to 16 min (12 faces) on 16 vCPUs (AMD EPYC), summing to 24 min.", "r²SCAN relaxation in a fixed cell, 8 runs (cell with vacuum): from 25 s (60 atoms, 8 k-points, 6 steps) to 95 s (100 atoms, 8 k-points, 9 steps) on 16 vCPUs (AMD EPYC), summing to 7.5 min.", "r²SCAN single point, 12 runs (cell with vacuum): from 15 s (60 atoms, 6 k-points) to 56 s (100 atoms, 12 k-points) on 16 vCPUs (AMD EPYC), summing to 5.5 min.", "r²SCAN single point, 3 runs: from 12 s (20 atoms, 72 k-points) to 13 s (40 atoms, 3×3×3 k-mesh) on 4 vCPUs (AMD EPYC), summing to 37 s.", "r²SCAN single point with band energies, 4 runs (cell with vacuum): from 79 s (100 atoms, 12 k-points, bands at 18 k-points) to 1.9 min (100 atoms, 12 k-points, bands at 22 k-points) on 16 vCPUs (AMD EPYC), summing to 6.2 min.", "r²SCAN single point with band energies, 2 runs (20 atoms, bands at 1 k-point): 9 s (32 k-points) and 10 s (54 k-points) on 4 vCPUs (AMD EPYC).", "HSE06 single point (20 atoms, 32 k-points): 7 s on 16 vCPUs (AMD EPYC).", "HSE06 single point, 4 runs (cell with vacuum): from 9.2 min to 18 min (both of those: 60 atoms, 6 k-points) on 16 vCPUs (AMD EPYC), summing to 58 min.", "Together these used 27 vCPU-hours.", "These runs were for 4 cuts of its faces together."]}}